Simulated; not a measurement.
{"formula": "Mg2CoN2", "space_group": "C2/m", "property": "magnetic ground state among collinear orders", "method": {"name": "r²SCAN", "program": "dft", "known_error": "On insulators without a U in our tests, it told rightly whether a magnet has a net moment or is an antiferromagnet in 124 of 135, missed measured ordered moments by 0.4 μB on average, and gave an order to 9 of 22 that really have none. Its competing phases and elements may have used any of our builds. Put on one zero, their energies agreed within 0.13 meV per atom in nine of ten, but about one magnetic run in fifty ended in another state."}, "notes": ["The moments are spins alone, and a site's is that within a sphere whose radius is about 0.4 of its atom's shortest bond.", "A label such as N1 counts that element's sites, in the structure's order.", "r²SCAN puts the magnetic metals Cr, Fe and Co too low in energy beside many of their compounds, so this crystal's energy above the hull may be too high."], "caution": "Some of these results are doubtful; see the notes after them.", "values": {"magnetic_order": "antiferromagnetic", "kind_of_order_is_decided_in_this_method": true, "net_moment_μB_per_formula_unit": 0.0, "site_moments_μB": {"Co": [1.78, -1.78], "N1": [0.14, -0.14], "N2": [0.09, -0.09]}, "list_of_orders": [{"order": "the ground state's order (spins opposed in all of the Co–Co pairs at 2.46 Å, all at 3.82 Å, none at 4.82 Å, all at 4.86 Å and all at 6.38 Å)", "energy_meV_per_magnetic_atom": -83}, {"order": "spins opposed in all of the Co–Co pairs at 2.46 Å, half at 3.82 Å, half at 4.82 Å, none at 4.86 Å and all at 6.38 Å", "energy_meV_per_magnetic_atom": -71}, {"order": "spins opposed in all of the Co–Co pairs at 2.46 Å, half at 3.82 Å, half at 4.82 Å, none at 4.86 Å and none at 6.38 Å", "energy_meV_per_magnetic_atom": -70}, {"order": "spins opposed in all of the Co–Co pairs at 2.46 Å, none at 3.82 Å, none at 4.82 Å, all at 4.86 Å and none at 6.38 Å", "energy_meV_per_magnetic_atom": -67}, {"order": "parallel spins", "energy_meV_per_magnetic_atom": 0}]}, "structure": {"cell": {"a": 10.146, "b": 4.225, "c": 6.32, "beta": 119.68}, "sites": [["Mg", "4i", 0.0335, 0, 0.2444], ["Mg", "4i", 0.3275, 0, 0.9247], ["Co", "4i", 0.3648, 0, 0.3866], ["N", "4i", 0.1821, 0, 0.1037], ["N", "4i", 0.4735, 0, 0.7142]], "relaxed_in": "r²SCAN", "starting_structure": "a calculated one from the Materials Project"}, "ground_state": {"method": "r²SCAN", "program": "dft", "energy_above_hull_meV_per_atom": 59}, "notes_on_the_results": {"notes": ["By their coarse meshes of k-points, the list's energies can be several meV off.", "Another structure of this formula, one built by analogy with a form of Ca₂CoN₂, in space group Cmme, lies 25 meV per atom below the crystal.", "Spins are opposed in all of the Co–Co pairs at 2.38 Å. The spins form (001) layers 1.2 to 4.2 Å apart, two up and two down.", "This is the lowest state found from 13 collinear starts. The list's distances and energies, per Co, are from rougher runs with fewer k-points, on the structure relaxed from parallel spins. With the two compared states relaxed and with the full k-points, this state lies 124 meV per Co below parallel spins. The list leaves out further states, from −63 up.", "Without a U, the gap in r²SCAN of a compound with moments on an open d shell can be several times too narrow."]}}